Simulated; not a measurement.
{"formula": "TaB2", "space_group": "P6/mmm", "property": "electric field gradients and quadrupole couplings", "method": {"name": "r²SCAN", "program": "dft", "known_error": "In our tests on 74 crystals, 83 quadrupole couplings of various elements lay typically 10% from the measured ones, and within 25% four times in five, though small ones can be far off."}, "notes": ["The gradients are for atoms at rest. Vzz is the tensor's principal value of largest size. A coupling is the size of eQVzz/h, for the isotope's tabulated quadrupole moment Q (Stone, IAEA, INDC(NDS)-0833, 2021).", "Spin–orbit coupling is left out, which can move the gradients at and beside Ta. In our tests it moved some heavy elements' by next to nothing, and Bi's in Bi₂Se₃ by over half."], "caution": "Some of these results are doubtful; see the notes after them.", "values": {"sites": {"Ta": {"Vzz_1e21_V_per_m2": 9.6, "asymmetry": 0.0, "isotope": "181Ta", "quadrupole_coupling_size_MHz": 736, "highest_NQR_line_MHz": 158}, "B": {"Vzz_1e21_V_per_m2": 0.02}}}, "structure": {"cell": {"a": 3.09, "c": 3.306}, "sites": [["Ta", "1a", 0, 0, 0], ["B", "2d", "1/3", "2/3", 0.5]], "relaxed_in": "r²SCAN", "starting_structure": "a measured one from the Crystallography Open Database"}, "ground_state": {"method": "r²SCAN", "program": "dft", "energy_above_hull_meV_per_atom": 64, "magnetic_order": "none"}, "notes_on_the_results": {"notes": ["By Löwdin's projections, B's p orbital along the axis of Vzz holds 0.93 electrons, and the two across it 0.86 each on average. These counts move charge from anions to cations, so they compare only between sites with like neighbours, and to about 0.03 electron. So small an imbalance says little about the gradient.", "At Ta, a coarser mesh of k-points may change the gradient by up to a quarter, or by 0.04 × 10²¹ V/m² where it is small.", "At B the asymmetry comes out as 0.00, with Vzz along c, and 11B's coupling and highest NQR line as 0.018 and 0.009 MHz. Only Vzz is given as a value, and it shows only that the gradient is near zero, since in a metal so small a one may be mostly the k-mesh's noise."]}, "run_times": {"this_property": ["r²SCAN single point with electric field gradients (3 atoms, 44,064 k-points): 5 s on 16 vCPUs (Intel Xeon).", "r²SCAN single point with electric field gradients (3 atoms, 16,900 k-points): 7 s on 4 vCPUs (Intel Xeon).", "r²SCAN single point (3 atoms, 8,820 k-points): 4 s on 4 vCPUs (AMD EPYC).", "Together these used 2.1 vCPU-minutes."]}}